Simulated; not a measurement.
{"formula": "Li2Ca4Si4O13", "space_group": "P-1", "property": "electric field gradients and quadrupole couplings", "method": {"name": "r²SCAN", "program": "dft", "known_error": "In our tests on 74 crystals, 83 quadrupole couplings of various elements lay typically 10% from the measured ones, and within 25% four times in five, though small ones can be far off."}, "notes": ["The gradients are for atoms at rest. Vzz is the tensor's principal value of largest size. A coupling is the size of eQVzz/h, for the isotope's tabulated quadrupole moment Q (Stone, IAEA, INDC(NDS)-0833, 2021). A site's number counts its element's sites in the structure's order.", "The remaining notes are on the crystal's structure and ground state.", "The gap in r²SCAN is typically 20 to 30% too narrow, by our tests."], "caution": "Some of these results are doubtful; see the notes after them.", "structure": {"cell": {"a": 7.168, "b": 8.214, "c": 10.451, "alpha": 70.82, "beta": 90.08, "gamma": 77.8}, "sites": [["Li", "2i", 0.1907, 0.076, 0.3886], ["Li", "2i", 0.2556, 0.0927, 0.9079], ["Ca", "2i", 0.0756, 0.7103, 0.9064], ["Ca", "2i", 0.0869, 0.6892, 0.5036], ["Ca", "2i", 0.43, 0.2918, 0.1083], ["Ca", "2i", 0.4313, 0.2964, 0.4962], ["Si", "2i", 0.0764, 0.5822, 0.2223], ["Si", "2i", 0.2613, 0.9259, 0.679], ["Si", "2i", 0.2833, 0.8839, 0.1953], ["Si", "2i", 0.3615, 0.4061, 0.7802], ["O", "2i", 0.0912, 0.8224, 0.6653], ["O", "2i", 0.1365, 0.4892, 0.3813], ["O", "2i", 0.1346, 0.4644, 0.1264], ["O", "2i", 0.1454, 0.7691, 0.1519], ["O", "2i", 0.1565, 0.3431, 0.7995], ["O", "2i", 0.2069, 0.1232, 0.5657], ["O", "2i", 0.227, 0.0884, 0.0989], ["O", "2i", 0.2674, 0.912, 0.8399], ["O", "2i", 0.2797, 0.8539, 0.3558], ["O", "2i", 0.3787, 0.5085, 0.8848], ["O", "2i", 0.3832, 0.4969, 0.622], ["O", "2i", 0.4793, 0.8306, 0.6603], ["O", "2i", 0.4984, 0.7964, 0.1583]], "relaxed_in": "r²SCAN", "starting_structure": "a calculated one from the Materials Project"}, "values": {"sites": {"Li1": {"Vzz_1e21_V_per_m2": 0.29, "asymmetry": 0.28, "Vzz_axis": "at 69° to its shortest bond (to O)", "isotope": "7Li", "quadrupole_coupling_size_MHz": 0.285, "highest_NQR_line_MHz": 0.144}, "Li2": {"Vzz_1e21_V_per_m2": -0.28, "asymmetry": 0.54, "Vzz_axis": "at 15° to its shortest bond (to O)", "isotope": "7Li", "quadrupole_coupling_size_MHz": 0.27, "highest_NQR_line_MHz": 0.141}, "Ca1": {"Vzz_1e21_V_per_m2": -3.06, "asymmetry": 0.66, "isotope": "43Ca", "quadrupole_coupling_size_MHz": 3.02, "highest_NQR_line_MHz": 0.617}, "Ca2": {"Vzz_1e21_V_per_m2": -2.53, "asymmetry": 0.97, "isotope": "43Ca", "quadrupole_coupling_size_MHz": 2.5, "highest_NQR_line_MHz": 0.481}, "Ca3": {"Vzz_1e21_V_per_m2": -2.99, "asymmetry": 0.82, "isotope": "43Ca", "quadrupole_coupling_size_MHz": 2.95, "highest_NQR_line_MHz": 0.587}, "Ca4": {"Vzz_1e21_V_per_m2": 2.68, "asymmetry": 0.6, "isotope": "43Ca", "quadrupole_coupling_size_MHz": 2.64, "highest_NQR_line_MHz": 0.545}, "Si1": {"Vzz_1e21_V_per_m2": -3.49, "asymmetry": 0.65}, "Si2": {"Vzz_1e21_V_per_m2": 2.01, "asymmetry": 0.3}, "Si3": {"Vzz_1e21_V_per_m2": 3.1, "asymmetry": 0.9}, "Si4": {"Vzz_1e21_V_per_m2": -4.4, "asymmetry": 0.62}, "O1": {"Vzz_1e21_V_per_m2": 4.86, "asymmetry": 0.15, "isotope": "17O", "quadrupole_coupling_size_MHz": 3.01, "highest_NQR_line_MHz": 0.899}, "O2": {"Vzz_1e21_V_per_m2": 4.14, "asymmetry": 0.14, "isotope": "17O", "quadrupole_coupling_size_MHz": 2.56, "highest_NQR_line_MHz": 0.765}, "O3": {"Vzz_1e21_V_per_m2": 4.02, "asymmetry": 0.14, "isotope": "17O", "quadrupole_coupling_size_MHz": 2.49, "highest_NQR_line_MHz": 0.743}, "O4": {"Vzz_1e21_V_per_m2": 7.81, "asymmetry": 0.5, "isotope": "17O", "quadrupole_coupling_size_MHz": 4.84, "highest_NQR_line_MHz": 1.39}, "O5": {"Vzz_1e21_V_per_m2": 7.45, "asymmetry": 0.46, "isotope": "17O", "quadrupole_coupling_size_MHz": 4.61, "highest_NQR_line_MHz": 1.33}, "O6": {"Vzz_1e21_V_per_m2": 4.06, "asymmetry": 0.62, "isotope": "17O", "quadrupole_coupling_size_MHz": 2.51, "highest_NQR_line_MHz": 0.708}, "O7": {"Vzz_1e21_V_per_m2": 4.44, "asymmetry": 0.05, "isotope": "17O", "quadrupole_coupling_size_MHz": 2.75, "highest_NQR_line_MHz": 0.823}, "O8": {"Vzz_1e21_V_per_m2": 4.26, "asymmetry": 0.21, "isotope": "17O", "quadrupole_coupling_size_MHz": 2.64, "highest_NQR_line_MHz": 0.784}, "O9": {"Vzz_1e21_V_per_m2": 4.84, "asymmetry": 0.13, "isotope": "17O", "quadrupole_coupling_size_MHz": 3.0, "highest_NQR_line_MHz": 0.897}, "O10": {"Vzz_1e21_V_per_m2": 4.43, "asymmetry": 0.26, "isotope": "17O", "quadrupole_coupling_size_MHz": 2.74, "highest_NQR_line_MHz": 0.811}, "O11": {"Vzz_1e21_V_per_m2": 4.46, "asymmetry": 0.28, "isotope": "17O", "quadrupole_coupling_size_MHz": 2.76, "highest_NQR_line_MHz": 0.815}, "O12": {"Vzz_1e21_V_per_m2": 5.11, "asymmetry": 0.17, "isotope": "17O", "quadrupole_coupling_size_MHz": 3.17, "highest_NQR_line_MHz": 0.944}, "O13": {"Vzz_1e21_V_per_m2": 7.2, "asymmetry": 0.59, "isotope": "17O", "quadrupole_coupling_size_MHz": 4.46, "highest_NQR_line_MHz": 1.26}}}, "ground_state": {"method": "r²SCAN", "program": "dft", "energy_above_hull_meV_per_atom": 4, "magnetic_order": "none"}, "notes_on_the_results": {"notes": ["Where the asymmetry is near 1, Vzz's sign and axis say little."]}, "run_times": {"this_property": ["r²SCAN single point with electric field gradients (46 atoms, 72 k-points): 23 s on 16 vCPUs (AMD EPYC)."]}}